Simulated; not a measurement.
{"formula": "BiAlO3", "space_group": "R3c", "property": "surface energy and band edges", "of": {"face": "(1 0 -1 1)", "terminations": ["O, with Al at 0.91 Å beneath it as cut", "O, with BiO at 0.23 Å beneath it as cut"]}, "method": {"name": "r²SCAN on a slab", "program": "dft"}, "notes": ["The cut parts a slightly buckled plane of atoms, and a face that ends in the whole plane can have very different values.", "The slab's two sides differ, so its energy and stress are their means, and any pair of numbers is in the order of the terminations.", "The slab is bare and stoichiometric. A learned potential (PET-OMat) chose its cut.", "The values leave out spin–orbit coupling.", "The remaining notes are on the crystal's structure and ground state.", "The measured crystal that matches it was made under high pressure, and may be only metastable at normal pressure.", "A real form can lie above another if it is made at high pressure or temperature. DFT can also misrank two forms, as r²SCAN puts rutile above anatase, and hcp Co above bcc.", "With spin–orbit coupling a gap in r²SCAN is usually too narrow, so it needn't be nearer the real one than the gap without."], "caution": "Some of these results are doubtful; see the notes after them.", "values": {"mean_surface_energy_J_per_m2": null, "ionisation_energy_eV": null, "electron_affinity_eV": null}, "structure": {"cell": {"a": 5.373, "c": 13.357}, "sites": [["Bi", "6a", 0, 0, 0], ["Al", "6a", 0, 0, 0.2241], ["O", "18b", 0.1353, 0.3445, 0.295]], "relaxed_in": "r²SCAN", "starting_structure": "a measured one from the Crystallography Open Database", "slab": {"atoms": 50, "thickness_A": 22.0, "surface_cell": {"a": 5.37, "b": 5.43, "gamma": 119.7}}}, "ground_state": {"method": "r²SCAN", "program": "dft", "energy_above_hull_meV_per_atom": 53, "magnetic_order": "none"}, "notes_on_the_results": {"notes": ["As cut, the slab has an electric field inside, from a polar cut or from charge that passes between its sides, and it wasn't relaxed. Another termination of this face needn't have one. Such a field tilts a slab's levels, and makes its energy depend on its thickness. So its figures are unreliable, and none is given as a value.", "The cut breaks 11.8 Al–O (1.87 to 1.98 Å) and 11.8 Bi–O (2.29 to 2.54 Å) bonds per nm², besides 11.8 Bi–O (2.93 Å) contacts, for the two new faces together.", "The remaining notes are on the crystal's structure and ground state.", "Another structure of this formula, one built by analogy with a form of BiGaO₃, in space group Pcca, lies 7 meV per atom below the crystal.", "Without spin–orbit coupling, a wide gap in r²SCAN of an oxide of Bi is typically within about 10% of the measured edge of absorption."], "on_the_method": {"known_error": "None applies, since it gives no value."}}, "run_times": {"this_property": ["The learned potential PET-OMat, first guess at the structure, which DFT may not use (10 atoms): 12 s on 4 vCPUs (AMD EPYC).", "The learned potential PET-OMat, screening and relaxations of candidate slabs, 5 runs (at most 128 atoms): from 74 s (1 face) to 12 min (13 faces) on 16 vCPUs (AMD EPYC), summing to 22 min.", "r²SCAN single point, 13 runs: from 15 s (50 atoms, 16 k-points, cell with vacuum) to 18 min (100 atoms, 66 k-points, cell with vacuum) on 16 vCPUs, summing to 31 min.", "r²SCAN single point, 6 runs: from 6 s (10 atoms, 112 k-points) to 29 s (20 atoms, 72 k-points) on 4 vCPUs, summing to 80 s.", "r²SCAN relaxation in a fixed cell, 4 runs (cell with vacuum): from 4.3 min (60 atoms, 6 k-points, 10 steps) to 6.9 min (100 atoms, 6 k-points, 12 steps) on 16 vCPUs, summing to 24 min.", "r²SCAN single point with band energies (100 atoms, 12 k-points, bands at 22 k-points, cell with vacuum): 5.6 min on 16 vCPUs (AMD EPYC).", "r²SCAN single point with band energies (10 atoms, 4×4×4 k-mesh, bands at 1 k-point): 4 s on 4 vCPUs (AMD EPYC).", "HSE06 single point with band energies (10 atoms, 4×4×4 k-mesh, bands at 1 k-point): 19 s on 16 vCPUs (Intel Xeon).", "Together these used 22 vCPU-hours.", "These runs were for 7 cuts of its faces together."]}}